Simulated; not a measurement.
{"material": "amorphous Al₀.₆Zr₀.₄O₁.₀₃N₀.₄₄ on GaN", "family": "amorphous insulators on GaN and silicon carbide", "design": {"channel": "GaN", "host": "Al", "guest": "Zr", "share": 0.4, "nitrogen": 0.3}, "what": "one cell of amorphous Al₀.₆Zr₀.₄O₁.₀₃N₀.₄₄", "formula": "Al29Zr19N21O50", "method": "Quenched from the melt with the learned potential PET-MAD, which also gave the vibrations, and relaxed with its cell in r²SCAN (our DFT code). The gap with vibrations is from one snapshot, so its difference from the gap at rest is noisy. A gap is at Γ. It passes over one filled level for every 20 anions, and up to as many empty ones that are spread over fewer than ten atoms. The optical permittivity is from r²SCAN in VASP.", "check_against_measurements": {"summary": "Barriers for holes were compared with 18 photoemission values from three groups, mostly of simple oxides on GaN. A change of insulator within one group's values was 0.63 eV off, against 1.03 eV for predicting no change, but among the metal oxides alone it was hardly better than predicting no change. Barriers for electrons failed the same check (1.6 eV off, no better than no change), and oxynitrides, the interface's own dipole and the other properties are unchecked.", "properties": {"barrier for holes": {"bar": "missed, with an error in a change of 0.63 eV, where 0.5 was allowed and predicting no change gives 1.03", "least_change_taken_as_resolved": "0.65 eV"}}, "failed": {"barrier for electrons": "an error in a change of 1.63 eV, against a bar of 0.50 and 1.60 for predicting no change"}}, "known_limit": "Against 12 measured cases on GaN and SiC, ten of this method's conduction edges were within about 0.8 eV, as often high as low. MgO's was about 3 eV too low, and that of an oxide of Al and Ti 1.5 eV too high. So a change in the barrier for electrons between insulators was no better than predicting none.", "caveats": ["By our own rule, a cell is partly crystallised if its cations' strongest Bragg peak is over half a perfect crystal's. Glassy ones have 0.15 to 0.4 of it, and some lie between.", "The hybrid's gaps of these glasses can miss those of real films by about 2 eV either way. Silica's is 9.9 eV against a measured 8.9 (Afanas'ev and Stesmans, 2000), and MgO's barriers on GaN are 2.3 eV for holes and 0.1 for electrons, against a measured 1.2 and 2.8 (Supardan and colleagues, 2019)."], "quench_ps": 14.4, "partly_crystallised": false, "density_g_cm3": 4.101, "optical_permittivity_zz": 4.144, "gap_ev": {"r2scan": 3.39, "hse06": 4.267, "dielectric_dependent_pbe0": 4.95, "dielectric_dependent_pbe0_with_vibrations": 5.021}, "cations": {"Al": {"anions_around": 4.276, "median_bond_angstrom": 1.84}, "Zr": {"anions_around": 6.158, "median_bond_angstrom": 2.151}}, "largest_force_left_ev_angstrom": 0.041, "structure_from_learned_potential": {"lattice_angstrom": [[11.379, 0.0, 0.0], [0.0, 11.379, 0.0], [0.0, 0.0, 11.379]], "sites_fractional": [["O", 0.7251, 0.7451, 0.4243], ["Al", 0.067, 0.1898, 0.9561], ["O", 0.8155, 0.0873, 0.4902], ["O", 0.1982, 0.8629, 0.7509], ["Al", 0.9905, 0.7931, 0.0444], ["O", 0.8377, 0.3093, 0.3246], ["Al", 0.8988, 0.1113, 0.6306], ["Zr", 0.4196, 0.6259, 0.8833], ["O", 0.3926, 0.6073, 0.0948], ["Al", 0.6975, 0.504, 0.778], ["O", 0.0491, 0.6599, 0.3699], ["O", 0.1498, 0.4258, 0.6023], ["N", 0.37, 0.6898, 0.7154], ["Zr", 0.9309, 0.0403, 0.1746], ["O", 0.5826, 0.9168, 0.0973], ["N", 0.9623, 0.2492, 0.5535], ["N", 0.0143, 0.5144, 0.9155], ["O", 0.4159, 0.3966, 0.5318], ["Al", 0.0257, 0.5316, 0.0852], ["Al", 0.903, 0.1899, 0.4075], ["O", 0.4601, 0.7875, 0.9587], ["O", 0.7979, 0.8886, 0.6252], ["O", 0.4227, 0.9566, 0.782], ["O", 0.0927, 0.0715, 0.8614], ["O", 0.235, 0.066, 0.623], ["Al", 0.6802, 0.2152, 0.7033], ["Zr", 0.6892, 0.264, 0.2184], ["O", 0.241, 0.9148, 0.9796], ["Al", 0.6494, 0.0022, 0.2196], ["Al", 0.917, 0.4464, 0.3302], ["O", 0.6273, 0.9678, 0.3796], ["Al", 0.6239, 0.6843, 0.3244], ["N", 0.6195, 0.664, 0.1605], ["Al", 0.7826, 0.8822, 0.3736], ["Zr", 0.0878, 0.8247, 0.3266], ["O", 0.4468, 0.131, 0.466], ["N", 0.5974, 0.0863, 0.6414], ["Al", 0.9556, 0.8602, 0.5629], ["O", 0.2342, 0.6595, 0.9419], ["Zr", 0.5918, 0.4313, 0.4978], ["O", 0.768, 0.4613, 0.9315], ["N", 0.216, 0.2476, 0.9565], ["O", 0.4168, 0.9548, 0.2513], ["Zr", 0.4069, 0.0898, 0.6404], ["N", 0.8465, 0.7227, 0.011], ["Zr", 0.5054, 0.5041, 0.2007], ["O", 0.775, 0.1093, 0.2559], ["Al", 0.1003, 0.3184, 0.502], ["N", 0.5769, 0.539, 0.3624], ["Al", 0.8155, 0.1422, 0.9212], ["Al", 0.1754, 0.1272, 0.3281], ["O", 0.0197, 0.1356, 0.3241], ["O", 0.3775, 0.2055, 0.7761], ["O", 0.4974, 0.7714, 0.3319], ["N", 0.3021, 0.4682, 0.8121], ["Al", 0.4161, 0.082, 0.1598], ["Al", 0.062, 0.946, 0.7836], ["O", 0.7657, 0.6523, 0.7834], ["O", 0.9326, 0.258, 0.911], ["N", 0.0257, 0.818, 0.8853], ["O", 0.2288, 0.6275, 0.5337], ["O", 0.7694, 0.8937, 0.2157], ["Al", 0.2155, 0.7389, 0.6499], ["Zr", 0.3086, 0.5034, 0.6297], ["O", 0.6005, 0.8216, 0.6701], ["N", 0.4264, 0.357, 0.0135], ["O", 0.6304, 0.3373, 0.7843], ["Zr", 0.7386, 0.7134, 0.6117], ["Zr", 0.6365, 0.1425, 0.472], ["O", 0.1315, 0.8293, 0.5388], ["Al", 0.2326, 0.6376, 0.1119], ["Al", 0.1897, 0.803, 0.8963], ["Al", 0.5031, 0.9409, 0.9302], ["N", 0.5769, 0.2936, 0.3577], ["N", 0.847, 0.0126, 0.0142], ["O", 0.1208, 0.6312, 0.7325], ["O", 0.0347, 0.1544, 0.1005], ["O", 0.5678, 0.5333, 0.876], ["O", 0.6461, 0.5456, 0.6293], ["Al", 0.9037, 0.404, 0.8722], ["Zr", 0.7414, 0.8709, 0.0196], ["O", 0.8701, 0.4922, 0.4814], ["Al", 0.4683, 0.9107, 0.3948], ["Zr", 0.5983, 0.3541, 0.9577], ["O", 0.6466, 0.4188, 0.1276], ["N", 0.3911, 0.9049, 0.5384], ["O", 0.7066, 0.2222, 0.0095], ["Zr", 0.9413, 0.6715, 0.8086], ["O", 0.0768, 0.6782, 0.104], ["N", 0.9309, 0.7036, 0.6194], ["N", 0.3007, 0.1806, 0.23], ["O", 0.0257, 0.8887, 0.1648], ["N", 0.7085, 0.2947, 0.5623], ["O", 0.0583, 0.4216, 0.3913], ["O", 0.563, 0.1308, 0.1959], ["N", 0.7964, 0.116, 0.7604], ["Al", 0.3338, 0.3211, 0.8723], ["Al", 0.4464, 0.8303, 0.6736], ["Al", 0.1634, 0.5403, 0.8548], ["Zr", 0.2867, 0.0619, 0.8927], ["N", 0.9388, 0.887, 0.4023], ["O", 0.3611, 0.4142, 0.2617], ["O", 0.2143, 0.2349, 0.4396], ["O", 0.2712, 0.7579, 0.2037], ["N", 0.4215, 0.0637, 0.0018], ["N", 0.8972, 0.5079, 0.1806], ["O", 0.8529, 0.4332, 0.7264], ["Al", 0.2328, 0.9501, 0.5234], ["Al", 0.8518, 0.3702, 0.5817], ["O", 0.1933, 0.9795, 0.375], ["O", 0.1754, 0.4828, 0.111], ["Al", 0.6873, 0.9644, 0.7145], ["Zr", 0.046, 0.581, 0.5192], ["Zr", 0.2761, 0.327, 0.1121], ["Zr", 0.4444, 0.7883, 0.1546], ["Zr", 0.7631, 0.577, 0.0829], ["Zr", 0.3854, 0.2761, 0.3739], ["O", 0.6508, 0.9337, 0.8707], ["O", 0.9948, 0.9877, 0.6519]]}, "structure_after_r2scan": {"lattice_angstrom": [[11.432, 0.045, 0.128], [0.045, 11.502, -0.047], [0.128, -0.047, 11.119]], "sites_fractional": [["O", 0.7267, 0.7411, 0.4204], ["Al", 0.0667, 0.1926, 0.954], ["O", 0.818, 0.0872, 0.4914], ["O", 0.2001, 0.8621, 0.7469], ["Al", 0.9904, 0.7913, 0.0476], ["O", 0.8392, 0.3068, 0.3197], ["Al", 0.9008, 0.1116, 0.6311], ["Zr", 0.4192, 0.6257, 0.8834], ["O", 0.3903, 0.607, 0.099], ["Al", 0.7009, 0.5053, 0.7802], ["O", 0.057, 0.6614, 0.3652], ["O", 0.1469, 0.4282, 0.6026], ["N", 0.3703, 0.6883, 0.714], ["Zr", 0.9324, 0.0401, 0.1751], ["O", 0.5848, 0.9148, 0.0958], ["N", 0.9605, 0.2505, 0.5548], ["N", 0.0136, 0.5162, 0.916], ["O", 0.4142, 0.3919, 0.5369], ["Al", 0.0244, 0.534, 0.0884], ["Al", 0.9025, 0.1902, 0.4067], ["O", 0.4603, 0.7865, 0.9586], ["O", 0.7988, 0.8847, 0.6243], ["O", 0.4248, 0.954, 0.7821], ["O", 0.0944, 0.0721, 0.8614], ["O", 0.2362, 0.0668, 0.6301], ["Al", 0.6789, 0.2138, 0.701], ["Zr", 0.6907, 0.2641, 0.2135], ["O", 0.2409, 0.9166, 0.9793], ["Al", 0.6522, 0.0016, 0.2185], ["Al", 0.9139, 0.4433, 0.3294], ["O", 0.6287, 0.9632, 0.3797], ["Al", 0.6186, 0.6829, 0.3289], ["N", 0.6135, 0.6622, 0.162], ["Al", 0.7849, 0.8759, 0.3702], ["Zr", 0.0952, 0.8258, 0.3241], ["O", 0.45, 0.1275, 0.4604], ["N", 0.599, 0.0855, 0.6373], ["Al", 0.954, 0.8593, 0.5614], ["O", 0.2343, 0.6626, 0.9442], ["Zr", 0.589, 0.4291, 0.5022], ["O", 0.7679, 0.4614, 0.9331], ["N", 0.2152, 0.2485, 0.9555], ["O", 0.4171, 0.954, 0.2514], ["Zr", 0.4097, 0.0863, 0.639], ["N", 0.8482, 0.7231, 0.0104], ["Zr", 0.5008, 0.5028, 0.2079], ["O", 0.7726, 0.1094, 0.2611], ["Al", 0.0979, 0.3197, 0.5033], ["N", 0.5675, 0.5421, 0.3708], ["Al", 0.816, 0.1465, 0.9209], ["Al", 0.1765, 0.1271, 0.3306], ["O", 0.0215, 0.1332, 0.3252], ["O", 0.3815, 0.2055, 0.774], ["O", 0.4953, 0.773, 0.3363], ["N", 0.3025, 0.4693, 0.8147], ["Al", 0.4189, 0.0817, 0.1617], ["Al", 0.065, 0.9469, 0.7834], ["O", 0.7662, 0.6528, 0.786], ["O", 0.9333, 0.2605, 0.9087], ["N", 0.0271, 0.8196, 0.8858], ["O", 0.2299, 0.6256, 0.5285], ["O", 0.7733, 0.895, 0.2104], ["Al", 0.2175, 0.738, 0.6448], ["Zr", 0.3047, 0.5035, 0.6292], ["O", 0.5999, 0.8206, 0.6636], ["N", 0.4234, 0.3532, 0.0138], ["O", 0.6301, 0.3373, 0.7828], ["Zr", 0.7393, 0.7104, 0.6119], ["Zr", 0.6405, 0.1412, 0.465], ["O", 0.1342, 0.8287, 0.5346], ["Al", 0.2309, 0.6382, 0.116], ["Al", 0.1912, 0.8044, 0.8959], ["Al", 0.5038, 0.9386, 0.9306], ["N", 0.5752, 0.299, 0.355], ["N", 0.8455, 0.0167, 0.0126], ["O", 0.1239, 0.633, 0.7332], ["O", 0.0309, 0.1572, 0.1002], ["O", 0.568, 0.5328, 0.88], ["O", 0.649, 0.5439, 0.631], ["Al", 0.9047, 0.4061, 0.8727], ["Zr", 0.7454, 0.8741, 0.0134], ["O", 0.8671, 0.4918, 0.4805], ["Al", 0.4694, 0.9136, 0.396], ["Zr", 0.5944, 0.3561, 0.9577], ["O", 0.6419, 0.4211, 0.1292], ["N", 0.3888, 0.9055, 0.5403], ["O", 0.7068, 0.2269, 0.0124], ["Zr", 0.943, 0.6736, 0.8101], ["O", 0.075, 0.6786, 0.1086], ["N", 0.9325, 0.703, 0.6176], ["N", 0.3019, 0.1809, 0.2302], ["O", 0.0289, 0.8922, 0.1612], ["N", 0.7085, 0.2927, 0.5574], ["O", 0.0561, 0.4207, 0.389], ["O", 0.5649, 0.1282, 0.1993], ["N", 0.794, 0.1172, 0.7595], ["Al", 0.334, 0.3209, 0.8702], ["Al", 0.4463, 0.8285, 0.673], ["Al", 0.164, 0.5431, 0.858], ["Zr", 0.2876, 0.0625, 0.8946], ["N", 0.9397, 0.8835, 0.3976], ["O", 0.3563, 0.4128, 0.2664], ["O", 0.2127, 0.2347, 0.4434], ["O", 0.2679, 0.7598, 0.2076], ["N", 0.4234, 0.0631, 0.0008], ["N", 0.8927, 0.5093, 0.1815], ["O", 0.8513, 0.4342, 0.7263], ["Al", 0.2314, 0.9513, 0.5276], ["Al", 0.8484, 0.3703, 0.5804], ["O", 0.1944, 0.9817, 0.3767], ["O", 0.1735, 0.4853, 0.1124], ["Al", 0.6871, 0.9643, 0.7091], ["Zr", 0.0484, 0.5797, 0.5135], ["Zr", 0.2724, 0.3273, 0.1153], ["Zr", 0.4448, 0.787, 0.1566], ["Zr", 0.7611, 0.5795, 0.0836], ["Zr", 0.3856, 0.2746, 0.3764], ["O", 0.651, 0.9317, 0.8664], ["O", 0.9942, 0.9861, 0.6514]]}, "run_times": ["r²SCAN and HSE06 on the channel's crystal in our DFT code (4 atoms): 11 s on 16 vCPUs (Intel Xeon).", "melt, quench and vibrations of the glass with PET-MAD, 6 runs (119 atoms): 1,091 to 1,161 s each on 4 vCPUs (Intel Xeon).", "r²SCAN relaxation of the glass in our DFT code, 6 runs (119 atoms): 146 to 546 s each on 16 vCPUs (Intel Xeon).", "levels of the glass in our DFT code, once with HSE06 and twice with dielectric-dependent PBE0, 6 runs (119 atoms): 312 to 539 s each on 16 vCPUs (Intel Xeon).", "melt and quench of the insulator on the channel with PET-MAD, 10 runs (300 atoms): 769 to 1,227 s each on 16 vCPUs (AMD EPYC, Intel Xeon).", "r²SCAN relaxation of the stack in our DFT code, 10 runs (390 atoms): 394 to 904 s each on 16 vCPUs (Intel Xeon)."]}